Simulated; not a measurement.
{"formula": "Cd2P6O17", "space_group": "P2_1/c", "property": "point defect", "of": {"defect": "Li on Cd's site"}, "method": {"name": "r²SCAN supercell at one k-point, searched from several starting structures in PBEsol, corrected for its size, and set against HSE06's band edges", "program": "VASP 6.6.1, with our DFT code for the band edges and the permittivity, and pydefect 0.10.1 for the correction", "known_error": "Twenty-four acceptors' levels were 0.26 eV from measured ones on average, and mostly too deep; formation energies were 0.5 eV off for Schottky and Frenkel pairs, nearly all in halides, and a like calculation of neutral oxygen vacancies was 0.8 eV off."}, "notes": ["Only the nearest neighbours are listed, so longer bonds may be left out.", "The remaining notes are on the crystal's structure and ground state.", "The gap in r²SCAN is typically 20 to 30% too narrow, by our tests."], "caution": "Some of these results are doubtful; see the notes after them.", "values": {"stable_charges": null, "transition_levels": null, "formation_energy_with_fermi_level_at_valence_band_top_eV": null, "formation_energy_with_fermi_level_in_mid_gap_eV": null}, "structure": {"cell": {"a": 5.518, "b": 18.145, "c": 7.64, "beta": 111.66}, "sites": [["Cd", "4e", 0.4042, 0.0722, 0.6421], ["P", "4e", 0.0064, 0.0299, 0.1948], ["P", "4e", 0.2123, 0.6773, 0.0269], ["P", "4e", 0.2354, 0.6689, 0.4216], ["O", "2a", 0, 0, 0], ["O", "4e", 0.0115, 0.1178, 0.1578], ["O", "4e", 0.0136, 0.1275, 0.5345], ["O", "4e", 0.1019, 0.7402, 0.4605], ["O", "4e", 0.2392, 0.5117, 0.279], ["O", "4e", 0.2654, 0.0113, 0.3423], ["O", "4e", 0.3228, 0.6875, 0.2538], ["O", "4e", 0.442, 0.6651, 0.9751], ["O", "4e", 0.4503, 0.6396, 0.5841]], "relaxed_in": "r²SCAN", "starting_structure": "a measured one from the Crystallography Open Database"}, "ground_state": {"method": "r²SCAN", "program": "our DFT code", "energy_above_hull_meV_per_atom": 2, "magnetic_order": "none"}, "notes_on_the_results": {"notes": ["By its imaginary polar vibration the perfect crystal would distort at 0 K, and these numbers are for the undistorted form.", "Charges from +1 to −1 were calculated, in a supercell of 150 atoms whose images lie 10.9 Å apart. There, at one mean-value k-point, away from Γ, VASP relaxed eight defect structures with PBEsol, and then, with r²SCAN, the best at each charge that the defect held. A relaxation stops, often at its first step in the second functional, once it is predicted to gain under 4 meV more in the first or 8 meV in the second, and that gain is counted. One that runs out of steps may have up to 50 meV left. The size correction (after Kumagai and Oba) uses a static permittivity taken as 4.6 to 8.6 by axis. In our DFT code's perturbation theory with r²SCAN a polar vibration is imaginary, at 31i cm⁻¹, so the crystal has no static permittivity of its own, and that vibration is taken as real and very soft.", "The band edges are HSE06's, by our DFT code, 6.4 eV apart. Aligned by the mean electrostatic potential, HSE06's valence-band top lies 0.85 eV below r²SCAN's, and its conduction-band bottom 0.38 eV above r²SCAN's, whose gap is 5.21 eV with the supercell's settings. Unless it is said below, a deep level stays put while those edges move, so its depth changes by that edge's shift.", "The defect's levels aren't settled, since at a charge of +1 a run didn't finish or didn't settle.", "The study goes on without counting those runs of the defect, so none of the numbers below is settled. As the Fermi level rises through the gap, the defect's charge goes from 0 to −1. (0/−1) lies 2.20 eV above the valence-band top and 4.25 eV below the conduction-band bottom: its hole traps itself on a single O (one with 1 Li and 1 P neighbours). That comes from the closed shell's own orbital, counted from the band edge, which avoids the self-interaction that spreads such a carrier. This level moves with that edge, so HSE06's shift is no part of its depth. A missing state could only deepen the acceptor level.", "At a charge of −1, it has 4 O at 1.95 to 2.10 Å, where Cd had 6 O at 2.22 to 2.40 Å (of which 2 O are now 2.73 to 2.87 Å away), and lies 0.3 Å off the site. At a charge of 0 the defect has the trapped hole. 83% of its orbital is on one O, with 6% on another O nearby. The first O's bond to P, of 1.46 Å, lengthens by 0.10 Å, and its bond to Li, of 2.10 Å, lengthens by 0.44 Å.", "Formation energy, not settled: 0.07 eV with the Fermi level in mid-gap (1.09 eV at the valence-band top and −3.16 eV at the conduction-band bottom), under the conditions of growth that favour the defect most, with chemical potentials, counted from the elements at 0 K, of −4.24 eV for Li and −3.52 eV for Cd, in equilibrium with O₂ gas at 1000 K and 1 bar, solid CdP₂O₆ from the Materials Project, solid CdP₄O₁₁ from the Materials Project and solid LiPO₃ from the Materials Project. Where the energy is below zero, the defect would form until it had moved the Fermi level. These energies put the crystal 2 meV per atom above its competing phases of other formulas, which is within the functional's error, so it is taken as level with them, which narrows the chemical potentials' range or fixes them.", "At a charge of 0 the defect can capture an electron from the conduction-band bottom, which frees 4.25 eV. Its luminescence isn't settled, since its levels aren't, so these numbers are only for information. The atoms then move, by 3.6 amu^½ Å in mass-weighted distance, and give 1.61 eV to phonons, so the emission peaks at 2.64 eV. Of that relaxation, 0.30 eV is the correction for the cell's size, mostly for the ions' polarisation beyond it. The motion and its forces are only those within the cell. By the forces that set off that motion, the phonons' mean energy is 101 meV, and so the Huang–Rhys factor is 16. That makes the band 0.95 eV wide at half its height in the cold, and 0.97 eV at 300 K. The two states' parabolas cross 1.1 eV up, which is the classical barrier to capture without light. Any error in HSE06's gap passes into these energies.", "At a charge of +1 at least one starting structure didn't settle, or rearranged the whole cell, and is left out."]}, "run_times": {"this_property": ["Our DFT code, r²SCAN single point (50 atoms, 16 k-points): 8 s on 16 vCPUs (AMD EPYC).", "Our DFT code, HSE06 single point with band energies (50 atoms, 10 k-points, bands at 3 k-points): 4.5 min on 32 vCPUs (Intel Xeon).", "Our DFT code, r²SCAN single point with band energies (50 atoms, 24 k-points, bands at 4 k-points): 15 s on 16 vCPUs (AMD EPYC).", "Our DFT code, r²SCAN DFPT Γ-point phonons, permittivity and Born charges with their ground state (50 atoms, 16 k-points, further k-points of its own for the field's response): 6.1 min on 16 vCPUs (Intel Xeon).", "pydefect, finite-size charge corrections, 17 runs: 2 to 5 s each on 4 vCPUs (AMD EPYC), summing to 49 s.", "Its runs, timed or not, include those on the perfect crystal, and any on an element, but not those behind its hull of competing phases."]}}